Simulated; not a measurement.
{"property": "core-level binding energies and their shifts (XPS)", "surface": "bare Cu(111)", "species": "Hf(NEtMe)4 (tetrakis(ethylmethylamido)hafnium), adsorbed whole. Its Hf is bonded to 1 Cu of the surface; 2 of its N are each bonded to 1 Cu of the surface.", "structure_from": "r²SCAN+rVV10 in our DFT code relaxed it, after a search with a learned potential. It's the lowest structure found in which the adsorbate stays whole, and its reactions, which may lead lower, weren't searched for. In that functional it lies at -1.93 eV from the clean slab and the free adsorbate.", "series": ["Core levels after adsorption of compounds of Hf on bare Cu(111), changing the ligands", "Core levels after adsorption of the compounds M(NEtMe)4 on bare Cu(111), changing the central atom M", "Core levels after adsorption of Hf(NEtMe)4 on the close-packed faces of bare metals, changing the metal", "Core levels after adsorption of Hf(NEtMe)4 on the metals, nitrides and oxides that meet in selective deposition, changing the surface"], "slab": "The slab was cut from the bulk crystal, with 4 atomic layers. The lowest 2 are held at the bulk's places. Its pattern was then repeated in a wider cell. Here its cell has 108 Cu, Hf, 12 C, 4 N and 32 H in all, on 1.48 nm², which makes 0.67 of the added species per nm².", "definition": "A binding energy is the energy that takes one electron out of that atom's core shell, with the other electrons relaxed and the nuclei held, as in the main line of an X-ray photoelectron spectrum (XPS). It counts from the Fermi level. For a shift from a gas, the clean face's work function is added. A shift is this line less the other, so that a positive one is a higher binding energy. Its initial-state part is the change in the depth of the shell's Kohn–Sham level without a hole, and its final-state part is the rest, which is negative where the hole is better screened. Satellites, multiplets and vibrations are left out.", "method": "Plane-wave PAW DFT in VASP 6.6.1, in r²SCAN, RPBE and PBEsol, all on that one structure, with a cutoff of 450 eV, real-space projectors, Gaussian smearing of 0.15 eV, a shifted 3×3 mesh, and the Coulomb kernel cut off across the vacuum. The PAW files are Cu, Hf_sv_GW, C, N_GW and H. Each energy is the difference of two self-consistent total energies, with and without the hole (ΔSCF). The hole is spherical and has no spin, and the rest of the core is frozen. The runs have no spin. The electron goes to the Fermi level. Our own classical correction, for a charge and its mirror image with the calculated dipole, takes out the repulsion of the hole's periodic images. Charges are Bader's, from critic2, and count the hole's own. They're only a rough guide to a shift, since a hole makes its atom's basin swell, and the border between two atoms of one element moves easily. So a species' gain of Bader electrons overstates what the hole draws from the slab, most of all where its atom is bonded to the surface. A bond here is a distance within about 0.4 Å of the sum of two covalent radii.", "scale": "The calculation gives only differences, so each functional is made to match one measured line of each element, which no shift depends on: Hf 4f7/2 at 14.2 eV from the Fermi level in hafnium (as given by the X-Ray Data Booklet); N 1s at 405.52 eV in NH3 gas (as given by Jana and Herbert, 2023); C 1s at 290.84 eV in CH4 gas (as given by Wang and Chong, 2025); Cu 2p3/2 at 932.7 eV from the Fermi level in copper (as given by the X-Ray Data Booklet).", "known_errors": "Our lab check was on faces of metals, clean and with atoms or small molecules. r²SCAN missed 19 measured shifts of the substrate's own top atoms by 0.07 eV on average, or 20% of their mean size (RPBE by 0.06 eV and PBEsol by 0.06 eV), and by 0.1 at most, and had the right sign in 15 of the 15 of 0.2 eV or more. It missed 34 binding energies by 0.20 eV on average, or 0.05% (RPBE by 0.26 eV and PBEsol by 0.27 eV), and by 0.7 at most. In a change of those from one species or surface to another it missed by 0.29 eV, or 23% of the changes' mean size. That met our own marks. It had no case like this one, with such a species on this sort of substrate, so these values' errors may be larger. A transition metal's own line in a compound is less sure: r²SCAN missed 6 measured shifts of Ti, Cr, Fe and Co between gases by 0.45 eV on average, or 18% (HSE06 by 0.30 eV). The scale of Hf is set in a metallic crystal, and carries over to other materials less well. On such scales r²SCAN's binding energies of gases were off from measurements by -0.1 to +0.1 eV for Sn, -1.2 to -0.3 eV for Ti, -1.1 to -0.3 eV for Cr, +0.3 to +0.4 eV for Fe and +0.2 to +0.9 eV for Co (at most 0.3%), and no other element was tested. A distance between such a line and another element's has that error too, and shifts between like compounds should be surer. On the molecules by which we chose the PAW files, r²SCAN's shifts differed on average from those of all-electron PySCF, whose whole core relaxes, by 0.04 eV for Hf (2%; 3 molecules; 0.25 eV in the final-state part alone), 0.04 eV for N (1%; 8 molecules; 0.02 eV in the final-state part alone), 0.05 eV for C (1%; 10 molecules; 0.03 eV in the final-state part alone) and 0.09 eV for Cu (16%; 3 molecules; 0.10 eV in the final-state part alone). In tests on Al, Cu or Ru, a line moved by 0.02 eV on average and 0.07 at most with the holes twice as far apart, at the same coverage (6 holes, in PBEsol); by 0.01 eV on average and 0.02 at most with a finer k-mesh (6 holes, in PBEsol); by 0.04 eV on average and 0.14 at most with a cutoff of 600 eV and exact projectors (6 holes, in r²SCAN). At the top of a tall species the holes' distance moved one by 0.11 eV. No thicker slab of a metal was tested. No shift of a surface species from a free molecule was checked against measurements, and such a one also has the error of the face's vacuum level. The lines are for this coverage, and include the field of the species in the other cells. In three PBEsol tests outside metals, a quarter of the coverage moved a line by 0.14 to 0.37 eV, or 14 to 27% of the species' change to the vacuum level. A line also depends on its structure: bonds 0.02 Å shorter moved one molecule's Hf 4f by 0.22 eV.", "substrate": {"about": "Its own lines are of a hole in a supercell of 64 atoms of the bulk crystal, at the slab's calculated lattice. The scales' crystals have lattices of their own, so even a pure metal's line can differ a little from the one that sets its scale.", "binding_energy_eV": {"Cu 2p3/2": {"r²SCAN": 932.8, "RPBE": 932.81, "PBEsol": 932.81}}, "clean_face's_work_function_eV": {"r²SCAN": 4.85, "RPBE": 4.61, "PBEsol": 4.92}, "work_function_with_the_species_in_r²SCAN_eV": 3.57}, "lines": [{"line": "Hf 4f7/2", "atom": "Hf1", "which_is": "Hf in Hf(NEtMe)4, bonded to 4 N, and to Cu of the surface", "atoms_like_it_with_itself": 1, "bond_lengths_ang": {"N": [2.04, 2.06, 2.12, 2.14], "surface Cu": [3.07]}, "height_over_the_clean_face's_outermost_heavy_atom_ang": 2.9, "binding_energy_eV": {"r²SCAN": 15.61, "RPBE": 15.48, "PBEsol": 15.29}, "shifts": [{"from": "free Hf(NEtMe)4's Hf bonded to 4 N", "eV": {"r²SCAN": 0.32, "RPBE": 0.15, "PBEsol": 0.35}, "initial-state_part_in_r²SCAN_eV": 2.14, "final-state_part_in_r²SCAN_eV": -1.82}], "in_r²SCAN": {"bader_charge_without_and_with_the_hole_e": [2.28, 2.18], "species'_gain_of_bader_electrons_with_the_hole": 0.68, "correction_for_the_hole's_images_already_included_eV": -0.03}}, {"line": "N 1s", "atom": "N2", "which_is": "N in Hf(NEtMe)4, bonded to 2 C and Hf, and to Cu of the surface", "atoms_like_it_with_itself": 2, "bond_lengths_ang": {"C": [1.46, 1.47], "Hf": [2.12], "surface Cu": [2.26]}, "height_over_the_clean_face's_outermost_heavy_atom_ang": 2.5, "binding_energy_eV": {"r²SCAN": 398.12, "RPBE": 398.16, "PBEsol": 398.26}, "shifts": [{"from": "free Hf(NEtMe)4's N bonded to 2 C and Hf", "eV": {"r²SCAN": 0.2, "RPBE": 0.06, "PBEsol": 0.23}, "initial-state_part_in_r²SCAN_eV": 2.33, "final-state_part_in_r²SCAN_eV": -2.13}], "in_r²SCAN": {"bader_charge_without_and_with_the_hole_e": [-1.25, -1.2], "species'_gain_of_bader_electrons_with_the_hole": 0.5, "correction_for_the_hole's_images_already_included_eV": -0.02}}, {"line": "C 1s", "atom": "C3", "which_is": "C in Hf(NEtMe)4, bonded to 2 H, N and C", "atoms_like_it_with_itself": 4, "bond_lengths_ang": {"H": [1.1, 1.11], "N": [1.45], "C": [1.51]}, "height_over_the_clean_face's_outermost_heavy_atom_ang": 3.3, "binding_energy_eV": {"r²SCAN": 285.58, "RPBE": 285.58, "PBEsol": 285.52}, "shifts": [{"from": "free Hf(NEtMe)4's C bonded to 2 H, N and C", "eV": {"r²SCAN": -0.39, "RPBE": -0.54, "PBEsol": -0.39}, "initial-state_part_in_r²SCAN_eV": 1.44, "final-state_part_in_r²SCAN_eV": -1.83}], "in_r²SCAN": {"bader_charge_without_and_with_the_hole_e": [0.37, -0.74], "species'_gain_of_bader_electrons_with_the_hole": 0.43, "range_of_the_like_atoms'_initial-state_shifts_from_this_one_eV": [-0.13, 0.23], "correction_for_the_hole's_images_already_included_eV": -0.04}}, {"line": "N 1s", "atom": "N4", "which_is": "N in Hf(NEtMe)4, bonded to 2 C and Hf", "atoms_like_it_with_itself": 1, "bond_lengths_ang": {"C": [1.45, 1.46], "Hf": [2.06]}, "height_over_the_clean_face's_outermost_heavy_atom_ang": 4.9, "doubt": "With a hole in every cell the work function is under 2 eV, so the species probably draws too many electrons. In one such test, putting the holes twice as far apart cut those by 30%, and the line by 0.11 eV. The hole draws much of an electron from the slab, although it lies over 4 Å above the surface. That state may be weak in a spectrum, whose main line would then lie higher.", "binding_energy_eV": {"r²SCAN": 397.93, "RPBE": 397.96, "PBEsol": 398.06}, "shifts": [{"from": "free Hf(NEtMe)4's N bonded to 2 C and Hf", "eV": {"r²SCAN": 0.02, "RPBE": -0.13, "PBEsol": 0.04}, "initial-state_part_in_r²SCAN_eV": 1.48, "final-state_part_in_r²SCAN_eV": -1.46}], "in_r²SCAN": {"bader_charge_without_and_with_the_hole_e": [-1.28, -1.19], "species'_gain_of_bader_electrons_with_the_hole": 0.52, "correction_for_the_hole's_images_already_included_eV": -0.16}}, {"line": "N 1s", "atom": "N5", "which_is": "N in Hf(NEtMe)4, bonded to 2 C and Hf", "atoms_like_it_with_itself": 1, "bond_lengths_ang": {"C": [1.45, 1.45], "Hf": [2.04]}, "height_over_the_clean_face's_outermost_heavy_atom_ang": 3.0, "binding_energy_eV": {"r²SCAN": 397.85, "RPBE": 397.89, "PBEsol": 397.99}, "shifts": [{"from": "free Hf(NEtMe)4's N bonded to 2 C and Hf", "eV": {"r²SCAN": -0.01, "RPBE": -0.15, "PBEsol": 0.02}, "initial-state_part_in_r²SCAN_eV": 1.98, "final-state_part_in_r²SCAN_eV": -1.99}], "in_r²SCAN": {"bader_charge_without_and_with_the_hole_e": [-1.27, -1.2], "species'_gain_of_bader_electrons_with_the_hole": 0.47, "correction_for_the_hole's_images_already_included_eV": -0.03}}, {"line": "C 1s", "atom": "C6", "which_is": "C in Hf(NEtMe)4, bonded to 3 H and N", "atoms_like_it_with_itself": 4, "bond_lengths_ang": {"H": [1.09, 1.1, 1.1], "N": [1.46]}, "height_over_the_clean_face's_outermost_heavy_atom_ang": 2.8, "binding_energy_eV": {"r²SCAN": 285.32, "RPBE": 285.31, "PBEsol": 285.23}, "shifts": [{"from": "free Hf(NEtMe)4's C bonded to 3 H and N (the mean of 4 such atoms, at 290.79 eV in r²SCAN, which lie from 290.73 to 290.92)", "eV": {"r²SCAN": -0.62, "RPBE": -0.78, "PBEsol": -0.61}, "initial-state_part_in_r²SCAN_eV": 1.45, "final-state_part_in_r²SCAN_eV": -2.07}], "in_r²SCAN": {"bader_charge_without_and_with_the_hole_e": [0.29, -0.8], "species'_gain_of_bader_electrons_with_the_hole": 0.45, "range_of_the_like_atoms'_initial-state_shifts_from_this_one_eV": [-0.15, 0.08], "correction_for_the_hole's_images_already_included_eV": -0.02}}, {"line": "C 1s", "atom": "C7", "which_is": "C in Hf(NEtMe)4, bonded to 3 H and C", "atoms_like_it_with_itself": 4, "bond_lengths_ang": {"H": [1.09, 1.09, 1.09], "C": [1.53]}, "height_over_the_clean_face's_outermost_heavy_atom_ang": 6.8, "doubt": "With a hole in every cell the work function is under 2 eV, so the species probably draws too many electrons. In one such test, putting the holes twice as far apart cut those by 30%, and the line by 0.11 eV. The hole draws much of an electron from the slab, although it lies over 4 Å above the surface. That state may be weak in a spectrum, whose main line would then lie higher.", "binding_energy_eV": {"r²SCAN": 285.71, "RPBE": 285.65, "PBEsol": 285.62}, "shifts": [{"from": "free Hf(NEtMe)4's C bonded to 3 H and C", "eV": {"r²SCAN": 0.46, "RPBE": 0.2, "PBEsol": 0.43}, "initial-state_part_in_r²SCAN_eV": 1.34, "final-state_part_in_r²SCAN_eV": -0.88}], "in_r²SCAN": {"bader_charge_without_and_with_the_hole_e": [0.01, -1.13], "species'_gain_of_bader_electrons_with_the_hole": 0.61, "range_of_the_like_atoms'_initial-state_shifts_from_this_one_eV": [-0.01, 0.14], "correction_for_the_hole's_images_already_included_eV": -0.17}}, {"line": "Cu 2p3/2", "atom": "Cu8", "which_is": "surface Cu bonded to 9 Cu, and to N of the species", "atoms_like_it_with_itself": 2, "bond_lengths_ang": {"Cu": "2.55 to 2.69", "species N": [2.26]}, "height_over_the_clean_face's_outermost_heavy_atom_ang": 0.3, "binding_energy_eV": {"r²SCAN": 932.57, "RPBE": 932.57, "PBEsol": 932.56}, "shifts": [{"from": "the substrate's own line", "eV": {"r²SCAN": -0.24, "RPBE": -0.24, "PBEsol": -0.25}, "initial-state_part_in_r²SCAN_eV": -0.2, "final-state_part_in_r²SCAN_eV": -0.04}], "in_r²SCAN": {"bader_charge_without_and_with_the_hole_e": [0.07, 0.56], "correction_for_the_hole's_images_already_included_eV": 0.0}}, {"line": "Cu 2p3/2", "atom": "Cu9", "which_is": "surface Cu bonded to 9 Cu, and to Hf of the species", "atoms_like_it_with_itself": 1, "bond_lengths_ang": {"Cu": "2.47 to 2.57", "species Hf": [3.07]}, "height_over_the_clean_face's_outermost_heavy_atom_ang": 0.1, "binding_energy_eV": {"r²SCAN": 932.63, "RPBE": 932.63, "PBEsol": 932.61}, "shifts": [{"from": "the substrate's own line", "eV": {"r²SCAN": -0.17, "RPBE": -0.18, "PBEsol": -0.2}, "initial-state_part_in_r²SCAN_eV": -0.25, "final-state_part_in_r²SCAN_eV": 0.08}], "in_r²SCAN": {"bader_charge_without_and_with_the_hole_e": [-0.1, 0.38], "correction_for_the_hole's_images_already_included_eV": 0.0}}], "agreement_of_the_functionals": {"shifts_whose_sign_they_agree_on": 6, "shifts_whose_sign_they_disagree_on": 0, "other_shifts_within_0.1_eV_of_zero_in_one_or_more": 3, "their_mean_span": "0.15 eV, or 55% of the shifts' mean size"}, "clean_face's_top_atoms'_binding_energies_in_r²SCAN_eV": ["Cu bonded to 9 Cu, 0.0 Å deep: 932.48", "Cu bonded to 12 Cu, 2.0 Å deep: 932.77"], "structure": {"about": "In Å, with z along the outward normal. The atoms with lines are numbered, and the rest of the species and the slab's nearest atoms follow.", "cell_ang": [[13.081, 0.0, 0.0], [-6.541, 11.329, 0.0], [0.0, 0.0, 24.0]], "atoms": ["Hf1 0.00 0.00 0.00", "N2 0.86 -1.90 -0.39", "C3 2.34 2.32 0.42", "N4 -0.13 -0.19 2.04", "N5 1.04 1.76 0.13", "C6 0.34 -3.23 -0.08", "C7 1.35 0.50 3.96", "Cu8 0.57 -1.45 -2.59", "Cu9 0.57 1.11 -2.80", "C 2.69 -2.23 1.34", "C 2.30 -1.85 -0.08", "H 2.13 -1.65 2.07", "H 2.55 -3.29 1.54", "H 3.76 -2.02 1.47", "H 2.84 -2.52 -0.78", "H 2.66 -0.85 -0.32", "H -0.68 -3.36 -0.44", "H 0.95 -4.01 -0.57", "H 0.36 -3.44 1.00", "C 0.17 0.82 3.04", "C -0.67 -1.38 2.67", "H 2.27 0.39 3.38", "H 1.19 -0.42 4.52", "H 1.50 1.31 4.68", "H -0.73 0.99 3.67", "H 0.38 1.77 2.54", "H 0.06 -1.90 3.30", "H -1.01 -2.11 1.93", "H -1.53 -1.14 3.31", "C 3.48 1.34 0.58", "C 0.06 2.83 0.18", "H 3.73 0.85 -0.37", "H 3.26 0.58 1.33", "H 4.38 1.88 0.89", "H 2.25 2.92 1.34", "H 2.60 3.05 -0.37", "H -0.95 2.47 -0.03", "H 0.26 3.60 -0.58", "H 0.05 3.32 1.16", "C -3.17 1.46 1.38", "C -3.02 1.13 -0.10", "N -2.10 0.03 -0.43", "C -2.73 -1.23 0.02", "H -3.86 2.29 1.49", "H -2.21 1.73 1.83", "H -3.57 0.62 1.95", "H -2.69 2.03 -0.64", "H -4.01 0.89 -0.52", "H -3.69 -1.38 -0.51", "H -2.94 -1.22 1.09", "H -2.11 -2.09 -0.22", "Cu 2.76 -2.70 -2.92", "Cu -1.66 -0.12 -2.56", "Cu 0.55 3.64 -2.91", "Cu 0.55 -3.97 -2.92", "Cu 9.24 -1.43 -2.91", "Cu 9.22 1.11 -2.92", "Cu -0.20 -0.18 -4.75", "Cu 2.74 -0.14 -2.90", "Cu 2.74 2.38 -2.90", "Cu -1.62 2.39 -2.92", "Cu 1.99 1.10 -4.91", "Cu -0.17 2.35 -4.91", "Cu -1.65 -2.69 -2.91", "Cu 1.97 -1.41 -4.88", "Cu -0.17 -2.65 -4.88", "Cu 4.91 1.10 -2.88", "Cu -3.82 3.63 -2.89", "Cu 2.73 4.88 -2.87", "Cu 4.92 -1.42 -2.89", "Cu -3.81 6.12 -2.88", "Cu 4.90 6.13 -2.89", "Cu -1.63 4.88 -2.88", "Cu 7.07 -0.16 -2.88", "Cu 4.92 -3.94 -2.88"]}, "run_times": ["the ground state of a slab in VASP, in PBEsol and then RPBE and then r²SCAN (157 atoms): 8,590 s on 16 vCPUs (AMD EPYC).", "a core hole of a slab in VASP, in PBEsol and then RPBE and then r²SCAN, 9 runs (157 atoms): 5,367 to 11,460 s each on 16 vCPUs (AMD EPYC, Intel Xeon)."]}